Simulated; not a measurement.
{"formula": "LiNiGeO4", "space_group": "Imma", "property": "orbital make-up of the electronic states", "method": {"name": "r²SCAN+U (U = 2.4 eV on Ni), with Löwdin's projections of the states", "program": "our DFT code", "known_error": "In our tests on eleven compounds of Cr to Ni, VASP's U, which acts on other orbitals than our DFT code's, gave the d states 1 to 9 points more of the valence edge, in one made the lowest empty state another band's, and moved the d states' centre up by up to 0.4 eV and the anion's p down by up to 0.6 in the five where those were compared, while another choice of orbitals often changes a share by 10 to 60% of itself."}, "notes": ["Our DFT code projects the states on free atoms' orbitals, made orthogonal by Löwdin's method, and our own script averages over energy, so counts and shares are approximate.", "A shell's centre is the mean energy of the middle 80% of its filled states, over all its element's atoms, and its marks are the means around their 10% and 90% points. Its count includes its share of the bonds, so a formally empty shell has one too.", "What a shell has below the lowest energy that is counted, as in the 2s bands of N, O and F, is left out, so its count can be short.", "Energies are from the valence-band top, and states are counted down to −12 eV, or −17 for Ge 4s. A shell may have gaps between its marks, so its centre is a mean and needn't be a level. Weight in a distant band can pull a mark far out, and the centre too.", "The U lowers the filled states of the shell that it acts on and raises the empty ones, so these figures depend on its size.", "The shares of the highest filled and the lowest empty state are means over any states that are degenerate with them. Those within 0.3 eV can differ, since a flatter band nearby can outweigh that state.", "The rest of the states lies in shells that aren't named, such as most elements' outer s, or in no orbital, as between the atoms. Most metals' empty p shells aren't projected on, so their neighbours' counts and shares take in part of that weight.", "The remaining notes are on the crystal's structure and ground state.", "In our tests on oxides, the gap in r²SCAN with a U missed measured ones by 0.5 eV on average, and was about as often too wide as too narrow.", "r²SCAN+U can choose the wrong magnetic order, or give one to a crystal that really has none."], "caution": "The crystal's structure or ground state is in some doubt; see the notes after the results.", "structure": {"cell": {"a": 5.635, "b": 5.635, "c": 8.465}, "sites": [["Li", "4e", 0, 0.25, 0.6191], ["Ni", "4a", 0, 0, 0], ["Ge", "4c", 0.25, 0.25, 0.25], ["O", "8h", 0, 0.0261, 0.2487], ["O", "8i", 0.2237, 0.25, 0.0231]], "relaxed_in": "r²SCAN+U (U = 2.4 eV on Ni)", "starting_structure": "a calculated one, made by putting other elements into a structure from the Materials Project or the Crystallography Open Database and relaxing it with the learned potential PET-OMat"}, "values": {"filled_shells": {"Ni 3d": {"electrons_per_atom": 8.1, "centre_eV": -3.68, "lower_mark_eV": -6.1, "upper_mark_eV": -1.8}, "Ge 4s": {"electrons_per_atom": 0.6, "centre_eV": -8.04, "lower_mark_eV": -9.0, "upper_mark_eV": -5.6}, "Ge 4p": {"electrons_per_atom": 0.9, "centre_eV": -5.21, "lower_mark_eV": -6.5, "upper_mark_eV": -2.9}, "O 2p": {"electrons_per_atom": 5.0, "centre_eV": -3.51, "lower_mark_eV": -6.6, "upper_mark_eV": -1.5}}, "shares_within_0.3_eV_of_the_valence_band_top_percent": {"O 2p": 74, "Ni 3d": 24, "the rest": 2}, "shares_within_0.3_eV_of_the_conduction_band_bottom_percent": {"O 2p": 54, "Ni 3d": 41, "Ge 4p": 1, "the rest": 4}, "shares_of_the_highest_filled_state_percent": {"O 2p": 75, "Ni 3d": 23, "the rest": 2}, "shares_of_the_lowest_empty_state_percent": {"O 2p": 52, "Ni 3d": 42, "Ge 4p": 1, "the rest": 5}, "other_spins_edge_below_the_valence_band_top_eV": 1.21, "other_spins_edge_above_the_conduction_band_bottom_eV": 1.56, "top_and_bottom_have_opposite_spins": false}, "ground_state": {"method": "r²SCAN+U", "program": "our DFT code", "energy_above_hull_meV_per_atom": 7, "magnetic_order": "ferromagnetic"}, "notes_on_the_results": {"notes": ["The remaining notes are on the crystal's structure and ground state.", "The electrons with a U may settle in several states, and this is the lowest that a search found in this cell."]}, "run_times": {"this_property": ["Our DFT code, r²SCAN+U single point with density of states (14 atoms, 7×7×7 k-mesh, 13×13×13 k-mesh for the density of states, spin-polarised): 2.1 min on 16 vCPUs (Intel Xeon)."]}}